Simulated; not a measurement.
{"formula": "BaGa2Ge2O8", "space_group": "C2/c", "property": "electronic permittivity and Born charges", "method": {"name": "HSE06 perturbation theory, with the ions held, on the structure from r²SCAN", "program": "dft", "known_error": "In our tests of HSE06 on 19 crystals without moments, the electronic permittivity was typically 2% from the measured one, and at worst 35% too low."}, "notes": ["The indices and the reflectance, at normal incidence, hold well below the gap and above the vibrations, and the polarisability is by Clausius and Mossotti's relation. A single permittivity is a mean over directions, and the single index and the reflectance follow from the mean electronic permittivity. The principal indices are listed lowest first, and the birefringence is their spread.", "Tensors have x along a and y in the plane of a and b, and a Born tensor is that of the atom at its site's listed position, with a row for each direction of the field. An element's sites are numbered in the structure's order.", "The structure's stability wasn't tested in HSE06.", "The remaining notes are on the crystal's structure and ground state.", "A real form can lie above another if it is made at high pressure or temperature. DFT can also misrank two forms, as r²SCAN puts rutile above anatase, and hcp Co above bcc.", "The gap in r²SCAN is typically 20 to 30% too narrow, by our tests."], "caution": "Some of these results are doubtful; see the notes after them.", "structure": {"cell": {"a": 13.833, "b": 13.563, "c": 8.93, "beta": 101.08}, "sites": [["Ba", "8f", 0.1839, 0.2497, 0.2089], ["Ga", "8f", 0.0762, 0.1275, 0.5257], ["Ga", "8f", 0.134, 0.4319, 0.8858], ["Ge", "8f", 0.0769, 0.3651, 0.5183], ["Ge", "8f", 0.1419, 0.0706, 0.8964], ["O", "8f", 0.0501, 0.3714, 0.9937], ["O", "8f", 0.0572, 0.1218, 0.9974], ["O", "8f", 0.1043, 0.2486, 0.4527], ["O", "8f", 0.1203, 0.4357, 0.381], ["O", "8f", 0.1305, 0.0565, 0.3876], ["O", "8f", 0.1455, 0.3784, 0.7024], ["O", "8f", 0.146, 0.1237, 0.7202], ["O", "8f", 0.2487, 0.3792, 0.9973]], "relaxed_in": "r²SCAN", "starting_structure": "a measured one from the Crystallography Open Database"}, "values": {"electronic_permittivity": 2.78, "refractive_index": 1.67, "principal_refractive_indices": [1.656, 1.665, 1.676], "birefringence": 0.021, "reflectance_below_the_gap": 0.062, "electronic_polarisability_Å3_per_formula_unit": 18.2, "electronic_permittivity_tensor": [[2.77, 0, -0.03], [0, 2.77, 0], [-0.03, 0, 2.78]], "born_charges_e": [{"site": "Ba", "mean": 2.71, "tensor": [[2.66, -0.03, -0.16], [-0.02, 2.68, 0.03], [-0.19, 0.01, 2.78]]}, {"site": "Ga1", "mean": 2.84, "tensor": [[2.8, -0.05, -0.02], [-0.03, 2.91, 0.08], [0.03, 0.09, 2.79]]}, {"site": "Ga2", "mean": 2.81, "tensor": [[2.87, -0.22, 0.01], [-0.11, 2.73, 0.02], [-0.07, 0.32, 2.82]]}, {"site": "Ge1", "mean": 3.19, "tensor": [[3.13, 0.01, -0.06], [-0.02, 3.26, -0.08], [0.04, -0.06, 3.19]]}, {"site": "Ge2", "mean": 3.13, "tensor": [[3.23, 0.28, 0], [0.14, 3.04, 0.02], [-0.03, -0.34, 3.13]]}, {"site": "O1", "mean": -1.81, "tensor": [[-2.6, -0.21, 0.17], [-0.29, -1.45, 0.27], [0.06, 0.2, -1.37]]}, {"site": "O2", "mean": -1.81, "tensor": [[-2.58, 0.22, 0.21], [0.26, -1.47, -0.27], [0.06, -0.2, -1.38]]}, {"site": "O3", "mean": -1.96, "tensor": [[-1.46, 0.05, 0.39], [0.06, -2.69, -0.04], [0.37, -0.02, -1.71]]}, {"site": "O4", "mean": -1.75, "tensor": [[-1.37, -0.29, 0.31], [-0.33, -2.35, 0.39], [0.32, 0.37, -1.54]]}, {"site": "O5", "mean": -1.73, "tensor": [[-1.37, 0.31, 0.27], [0.34, -2.39, -0.3], [0.28, -0.32, -1.43]]}, {"site": "O6", "mean": -1.84, "tensor": [[-1.44, 0.18, -0.25], [0.16, -1.36, -0.34], [-0.2, -0.34, -2.71]]}, {"site": "O7", "mean": -1.83, "tensor": [[-1.43, -0.22, -0.21], [-0.21, -1.38, 0.33], [-0.13, 0.38, -2.68]]}, {"site": "O8", "mean": -1.95, "tensor": [[-2.45, -0.06, -0.64], [-0.04, -1.52, -0.04], [-0.55, -0.04, -1.89]]}]}, "ground_state": {"method": "r²SCAN", "program": "dft", "energy_above_hull_meV_per_atom": 16, "magnetic_order": "none"}, "notes_on_the_results": {"notes": ["Those differ slightly, which adds to the error of any difference between the runs, and can by itself fail a check.", "The field's k-mesh was a little too coarse. So HSE06's response is corrected by two thirds of the change that r²SCAN shows from that mesh to a converged one, since HSE06's electronic permittivity changed by about that share in our tests. Uncorrected, the mean electronic permittivity is 2.76.", "The remaining notes are on the crystal's structure and ground state.", "The crystal lies 16 meV per atom above another structure of this formula, a measured one (COD 2106905) in space group P2_1/c."]}, "run_times": {"this_property": ["HSE06 single point (52 atoms, 4 k-points): 58 s on 16 vCPUs (Intel Xeon).", "HSE06 DFPT permittivity and Born charges with their ground state (52 atoms, 4 k-points): 47 min on 32 vCPUs (Intel Xeon).", "r²SCAN DFPT permittivity and Born charges with their ground state (52 atoms, 4 k-points): 7.5 min on 16 vCPUs (Intel Xeon).", "r²SCAN DFPT permittivity and Born charges with their ground state (52 atoms, 12 k-points, further k-points of its own for the field's response): 91 s on 16 vCPUs (Intel Xeon).", "Together these used 28 vCPU-hours."]}}